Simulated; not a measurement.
{"formula": "Ti5NbSb2", "space_group": "P-4m2", "property": "optical response and colour of a metal", "method": {"name": "r²SCAN", "program": "dft", "known_error": "In our tests on 21 metals, its reflectance near 633 nm missed the measured one by 4 percentage points in the median, but by 19 to 28 in copper, TiN and AuAl₂, and in an earlier test by 38 in VN."}, "notes": ["The spectrum is that of independent particles, without local fields or spin–orbit coupling. The free electrons' damping isn't calculated, but taken as 0.1 eV. The transitions between bands are smeared by 0.1 eV, and their lifetimes, which would smooth peaks and dips, are left out.", "A reflectance is a flat surface's at normal incidence, and the colour is that of its mirror reflection in daylight. They and ε are means over polarisations. The film is free-standing and has that mean ε, and the sunlight is AM1.5G. The sphere is far smaller than the wavelength, and a value for a range is a mean over photon energy.", "These are the figures of the magnetic order that is given, and can change much with that order. The plasma energy and colour can be far off if the moments are false.", "The lowest plasmon is taken as the first energy at which ε₁ rises through zero with an ε₂ under 2, or under 5 if that zero is sharp. The strongest peak of energy loss can lie far higher. Over 8 eV ε₁ often grazes zero, so the plasmon can be many eV wide, and another zero could have counted. Its energy hasn't been tested against measurement.", "The remaining notes are on the crystal's structure and ground state.", "r²SCAN can give a metal moments that are too large, or that the real one lacks, and can choose the wrong order."], "values": {"unscreened_plasma_energy_of_free_electrons_eV": 2.47, "polarisation_of_plasmon_and_onset": "none, as they are those of the mean ε", "lowest_plasmon_eV": 18.16, "interband_onset_eV": null, "reflectance_percent": {"450 nm": 50, "550 nm": 57, "633 nm": 59, "650 nm": 59}, "permittivity_at_633_nm": {"ε1": -2.0, "ε2": 25}, "interband_ε2": {"0.5 eV": 74, "0.75 eV": 57, "1 eV": 41, "1.25 eV": 32, "1.5 eV": 29, "2 eV": 25, "3 eV": 13, "5 eV": 7.9}, "plasmonic_quality_−ε1/ε2_at_633_nm": 0.08, "colour_CIELAB": {"L*": 80, "a*": 0, "b*": 6, "C*": 6}, "sunlight_absorbed_by_an_opaque_piece_percent": 42, "daylight_through_a_10_nm_film_percent": 22, "width_of_hyperbolic_range_eV": 0.0, "absorption_of_a_small_sphere_in_water_um2_per_um3": {"400 to 700 nm": 16, "700 to 1350 nm": 4.5}, "mean_interband_ε2_from_800_to_2500_nm": 44}, "structure": {"cell": {"a": 5.242, "c": 5.225}, "sites": [["Ti", "1a", 0, 0, 0], ["Ti", "4k", 0.2476, 0.5, 0.2591], ["Nb", "1d", 0, 0, 0.5], ["Sb", "2g", 0, 0.5, 0.7568]], "relaxed_in": "r²SCAN", "starting_structure": "a calculated one from the Open Quantum Materials Database"}, "ground_state": {"method": "r²SCAN", "program": "dft", "energy_above_hull_meV_per_atom": 0, "magnetic_order": "ferromagnetic"}, "notes_on_the_results": {"notes": ["The free electrons' plasma energy is 2.47 eV (2.5 across c and 2.4 along c). The mean ε₁ first rises through zero at 0.31 eV, but with an ε₂ of 114 that is too damped to count as a plasmon. The lowest zero that is sharp, or has little loss, is the plasmon at 18.16 eV.", "The mean ε₂ of the transitions between bands is already over 1 at 0.3 eV, the lowest energy that is looked at, so no onset is given. A clear window, in which it stays under 1 just above the plasmon, is looked for only where the plasmon lies under 5 eV.", "At 633 nm, depending on the polarisation, it reflects 58% across c and 61% along c, a contrast of 3 points.", "The absorption of a small sphere of it in water has no strong, clear peak between 0.5 and 5 eV, but rises to 57 μm² per μm³ by 5 eV. The sphere's plasmon needs ε₁ near −3.5 and a small ε₂.", "From 3.21 eV to 3.92 eV, ε₁ is negative for one polarisation and positive for another, and that is the widest of several such stretches. But to count as hyperbolic it has to be larger in size than ε₂ in both, and no such range is 0.05 eV wide. Within that stretch it comes nearest at 3.34 eV, where ε is 0.82 + 11i across c and −0.88 + 12i along c."]}, "run_times": {"this_property": ["r²SCAN single point with independent-particle optics (8 atoms, 600 k-points, 150-point k-mesh for the optics, 127 bands, k·p interpolation between the k-points, spin-polarised): 2.2 min on 4 vCPUs (AMD EPYC)."]}}